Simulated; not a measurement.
{"formula": "KBr", "space_group": "Fm-3m", "property": "the thermal expansion, the Grüneisen parameter, and the volume and bulk modulus when warm", "method": {"name": "quasi-harmonic phonons, starting from the crystal as relaxed in r²SCAN+rVV10", "program": "The DFT code; the learned potential PET-OMAD; the learned potential PET-MAD; the learned potential PET-OMat", "settings": {"functional": "PBEsol", "axes": false}, "run_in": "PBEsol", "by_quantity": ["bulk modulus: PBEsol, Reuss's bound at 300 K, on the crystal relaxed again in that", "Grüneisen parameter, linear thermal expansion: PBEsol, quasi-harmonic to first order, at 300 K, on the crystal relaxed again in that", "heat capacity: PBEsol, quasi-harmonic to first order, at constant pressure, with the electrons' part, if any, at 300 K, on the crystal relaxed again in that"], "in_general": "Phonons at a few wavevectors are calculated with the crystal pulled and pushed, after relaxing it in the chosen functional. Grüneisen's relation gives the expansion, at the volume of 0 K. Further anharmonicity and magnetic disorder are left out. For 50 simple crystals at 300 K, PBEsol and r²SCAN were typically 5–10% off measurement, and one time in ten a quarter off (Adachi, 2009; Corruccini and Gniewek, 1961; others). The DFT code gives the forces and stresses. Our own scripts take the compliance and the phonons by finite differences, and sum over the modes. Learned potentials, on structures that they relaxed, usually guide the choice of wavevectors and swelling.", "caveats": ["Learned potentials only chose its wavevectors and screened its stability.", "Here the full approximation takes each frequency as a straight line in the strain. In our test on seven cubic crystals, a fifth to a third of its rise over the first-order value came from that simplification.", "This first-order formula was chosen here over the full quasi-harmonic one because it matched measured expansions better, and this crystal may have been among those compared."]}, "caution": "Some of these results are doubtful; see the notes after them.", "structure": {"cell": {"a": 6.54}, "sites": [["K", "4a", 0, 0, 0], ["Br", "4b", 0.5, 0.5, 0.5]], "relaxed_in": "r²SCAN+rVV10", "starting_structure": "a measured one from the Crystallography Open Database"}, "values": {"mean_linear_thermal_expansion_at_300_K_by_PBEsol_in_10⁻⁶/K": 40.7, "mean_linear_thermal_expansion_from_300_to_1000_K_by_PBEsol_in_10⁻⁶/K": null, "mean_Grüneisen_parameter_at_300_K_by_PBEsol": 1.58, "thermal_pressure_coefficient_at_300_K_by_PBEsol_in_MPa/K": 1.81, "Reuss_bulk_modulus_at_300_K_by_PBEsol_in_GPa": "13.0 (and 15.4 at 0 K without vibrations)", "heat_capacity_at_constant_pressure_at_300_K_by_PBEsol_in_J/(K·mol_of_atoms)": 26.0, "volume_at_300_K_with_vibrations_by_PBEsol_in_Å³_per_atom": "36.49 (and 35.13 without them)", "mean_linear_thermal_expansion_at_300_K_in_the_full_quasi-harmonic_approximation_by_PBEsol_in_10⁻⁶/K": null, "share_of_the_positive_part_of_the_expansion_at_300_K_that_modes_with_a_negative_Grüneisen_parameter_cancel_by_PBEsol_in_%": 4}, "notes_on_the_results": {"notes": ["Thermal expansion, quasi-harmonic to first order, in the DFT code with PBEsol, after relaxing the crystal again in that method, to 35.13 Å³ per atom. The phonons are frozen waves at 5 special wavevectors, in supercells of up to 8 atoms, with the crystal pulled and pushed by up to 0.8%. The wavevectors were chosen by the learned potentials PET-OMAD and PET-MAD, which give 42.9 and 37.5 × 10⁻⁶/K for the mean coefficient, on structures that the potentials relaxed and DFT didn't. In our tests such a set typically missed a denser one's mean coefficient by 1%, and one time in ten by 4%.", "At 300 K the mean linear coefficient is 40.7 × 10⁻⁶/K. The mean coefficient is 35.0 at 100 K, 39.7 at 200 K and 41.0 at 400 K. By 500 K its mean length has changed by over 1.7%, beyond which this first-order theory isn't trusted. At face value, and if the crystal stays solid, it gives 41.2 at 500 K, 41.3 at 700 K, 41.4 at 1000 K, 41.5 at 1300 K and an average of 41.3 from 300 to 1000 K, which isn't counted as a result. The modes and the stiffness are kept as at 0 K, so a real crystal's coefficient usually rises further when hot.", "At 300 K the coefficient is the mean Grüneisen parameter, 1.58, times the heat capacity, 1.15 J/(K cm³), over three times the bulk modulus, 14.8 GPa by Reuss's bound, all at the volume that zero-point motion gives at 0 K. The first two multiply to the thermal pressure coefficient, by which the pressure rises at fixed volume: 1.81 MPa/K. The full quasi-harmonic approximation, which lets the crystal soften as it swells, gives 57.1 × 10⁻⁶/K, which differs by over 15%, and so isn't counted as a result. In our test on alkali halides it was, in PBEsol, 30 to 60% above measurement, and in r²SCAN 10 to 25%, while the first-order value was within 10% in both. Here the full approximation takes each frequency as a straight line in the strain. In our test on seven cubic crystals, a fifth to a third of its rise over the first-order value came from that simplification.", "The lowest third of the modes, at 52 cm⁻¹ on average and with 78% of their kinetic energy on Br, have a Grüneisen parameter of 0.69, and add 6.0 × 10⁻⁶/K to the mean coefficient. For the middle third (89 cm⁻¹, 52% on Br) those are 1.96 and 16.9, and for the highest (120 cm⁻¹, 81% on K) 2.09 and 17.8. In our test, a finer set of wavevectors typically moved such a parameter by under 0.1, but by up to 0.4, and a frequency by up to 6%. Modes with a negative Grüneisen parameter cancel 4% of what the rest adds.", "Zero-point motion changes the static crystal's volume by +0.87%, and warming to 300 K by a further +2.97%, which makes 36.49 Å³ per atom. That takes the bulk modulus from the static crystal's 15.4 GPa to 13.0. The heat capacity at 300 K is 24.5 J/(K·mol of atoms) at constant volume, and 26.0 at constant pressure.", "The calculated modes' frequencies follow, in cm⁻¹ at the volume of 0 K, with each one's Grüneisen parameter under an even pressure in brackets. At q = (1/4, 1/4, 1/4), which stands for 12.5% of the zone: 2 × 43 (2.22), 58 (1.34), 2 × 104 (2.43), 151 (1.25). At q = (1/2, 0, 0), which stands for 12.5% of the zone: 2 × 30 (−0.82), 76 (2.36), 2 × 111 (2.55), 129 (1.17). At q = (3/4, 1/4, 1/4), which stands for 37.5% of the zone: 52 (1.09), 65 (1.04), 74 (0.72), 106 (2.55), 109 (2.53), 126 (1.80). At q = (1/2, 1/2, 0), which stands for 25.0% of the zone: 48 (−0.50), 67 (2.36), 82 (1.75), 94 (2.32), 114 (2.57), 130 (1.31). At W, which stands for 12.5% of the zone: 2 × 59 (−0.42), 74 (1.91), 106 (1.93), 2 × 116 (2.59). Here q is in the reciprocal axes of the conventional cell.", "In DFT the crystal is stable at the wavevectors that were calculated, near the volume that zero-point motion gives it, and hasn't been tested elsewhere. It is stable throughout the zone in the learned potentials PET-OMAD, PET-MAD and PET-OMat, on structures that the potentials relaxed and DFT didn't. Left out are defects, melting and other changes of phase, and any anharmonicity beyond the modes' shift with strain."], "on_the_method": {"caveats": ["The wavevectors were chosen by the learned potentials PET-OMAD and PET-MAD, which give 42.9 and 37.5 × 10⁻⁶/K for the mean coefficient, on structures that the potentials relaxed and DFT didn't. In our tests such a set typically missed a denser one's mean coefficient by 1%, and one time in ten by 4%.", "The full quasi-harmonic approximation, which lets the crystal soften as it swells and here, as a simplification, takes each frequency as a straight line in the strain, gives 57.1 × 10⁻⁶/K, which differs by over 15%, and so isn't counted as a result. In our test on alkali halides it was, in PBEsol, 30 to 60% above measurement, and in r²SCAN 10 to 25%, while the first-order value was within 10% in both.", "For the middle third (89 cm⁻¹, 52% on Br) those are 1.96 and 16.9, and for the highest (120 cm⁻¹, 81% on K) 2.09 and 17.8. In our test, a finer set of wavevectors typically moved such a parameter by under 0.1, but by up to 0.4, and a frequency by up to 6%."]}}, "run_times": {"this_calculation": ["PBEsol single point, 19 runs: from 1 s (2 atoms, 5×5×5 k-mesh) to 9 s (8 atoms, 36 k-points) on 4 vCPUs (Intel Xeon), summing to 66 s.", "PBEsol relaxation, 3 runs (2 atoms): from 1 s (5×5×5 k-mesh, 2 steps) to 2 s (5×5×5 k-mesh, 4 steps) on 4 vCPUs (Intel Xeon), summing to 4 s.", "The learned potential PET-OMAD, relaxation, and quasi-harmonic phonons in supercells (2-atom unit cell): 27 s on 4 vCPUs (AMD EPYC).", "The learned potential PET-MAD, relaxation, and quasi-harmonic phonons in supercells (2-atom unit cell): 30 s on 4 vCPUs (AMD EPYC).", "The learned potential PET-OMat, relaxation, and quasi-harmonic phonons in supercells (2-atom unit cell): 27 s on 4 vCPUs (AMD EPYC).", "Together these used 10 vCPU-minutes."]}}